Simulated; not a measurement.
{"formula": "Hf2PtSi2", "space_group": "P4/mbm", "property": "relaxed structure and formation energy", "method": {"name": "r²SCAN", "program": "dft", "known_error": "On alloys and other crystals with few anions or none in our tests, it missed measured formation enthalpies by 0.05 eV per atom and volumes by 1.5% on average. Its competing phases and elements may have used any of our builds. Put on one zero, their energies agreed within 0.13 meV per atom in nine of ten, but about one magnetic run in fifty ended in another state."}, "notes": ["A learned potential took the relaxation's first steps, and DFT finished it. No distortion of lower symmetry was looked for, except any that an order of spins or orbitals brings, so the crystal may be unstable against one.", "The values with spin–orbit coupling rest on a further run, with no atom moved. All the others leave it out.", "The hull is built from a list of measured and predicted phases of these elements, in the same method. Most of those were relaxed by a learned potential and then loosely by DFT, which in a few left the potential's cell as it was.", "In our tests the cohesive energies of 22 transition metals missed by 0.4 eV per atom on average, and a compound carries its elements' errors in proportion.", "The states at the Fermi level are averaged over about 0.1 eV.", "The formation energy is relative to hcp Hf, fcc Pt and diamond Si.", "Our list of phases has no other structure of this formula, so none was compared."], "values": {"formation_energy_eV_per_atom": -0.993, "energy_above_hull_meV_per_atom": 48, "cohesive_energy_eV_per_atom": 6.54, "band_gap_eV": 0.0, "states_at_fermi_level_per_eV_per_atom": 0.42, "unenhanced_sommerfeld_coefficient_mJ_per_K2_per_mol_of_atoms": 0.98, "density_g_per_cm3": 12.37, "volume_Å3_per_atom": 16.33, "magnetic_order": "none", "formation_energy_with_spin_orbit_eV_per_atom": -0.987, "band_gap_with_spin_orbit_eV": 0.0, "states_at_fermi_level_with_spin_orbit_per_eV_per_atom": 0.44, "dimensions_of_bonding": 3, "is_polar": false, "nearest_neighbours_Å": {"Si–Si": 2.33, "Pt–Si": 2.49, "Hf–Si": 2.7}, "neighbours": {"Hf": "6 Si (2 at 2.70 and 4 at 2.80 Å), 5 Hf (1 at 3.07 and 4 at 3.33 Å) and 4 Pt at 3.11 Å", "Pt": "4 Si at 2.49 Å and 8 Hf at 3.11 Å [cuboctahedron]", "Si": "1 Si at 2.33 Å, 2 Pt at 2.49 Å and 6 Hf (2 at 2.70 and 4 at 2.80 Å)"}, "lowest_mixture_of_other_formulas": [{"formula": "HfPtSi", "space_group": "Pnma", "share_of_atoms": 0.6, "formation_energy_eV_per_atom": -1.163, "structure_is_from": "the Materials Project"}, {"formula": "HfSi", "space_group": "Pnma", "share_of_atoms": 0.4, "formation_energy_eV_per_atom": -0.857, "structure_is_from": "the Materials Project"}], "energy_above_that_mixture_meV_per_atom": 48}, "structure": {"cell": {"a": 6.345, "c": 4.056}, "sites": [["Hf", "4g", 0.1708, 0.6708, 0], ["Pt", "2b", 0, 0, 0.5], ["Si", "4h", 0.3699, 0.8699, 0.5]], "relaxed_in": "r²SCAN", "before_relaxation": {"source": "a calculated one from the Alexandria database", "space_group": "P4/mbm", "cell": {"a": 6.379, "c": 4.07}, "sites": [["Hf", "4g", 0.171, 0.671, 0], ["Pt", "2b", 0, 0, 0.5], ["Si", "4h", 0.37, 0.87, 0.5]]}}, "notes_on_the_results": {"notes": ["No lower state came from starting with parallel spins."]}, "run_times": {"relaxation_and_ground_state": ["The learned potential PET-MAD, first guess at the structure, which DFT may not use (10 atoms): 11 s on 4 vCPUs (Intel Xeon).", "r²SCAN single point, 5 runs (10 atoms): from 12 s (192 k-points, light settings) to 25 s (512 k-points) on 4 vCPUs (Intel Xeon), summing to 90 s.", "r²SCAN relaxation (10 atoms, 216 k-points, 6 steps): 31 s on 4 vCPUs (Intel Xeon).", "r²SCAN single point with band energies (10 atoms, 252 k-points, bands at 153 k-points): 14 s on 16 vCPUs (Intel Xeon).", "r²SCAN single point with density of states (10 atoms, 175 k-points, 1,400-point k-mesh for the density of states): 17 s on 4 vCPUs (Intel Xeon).", "r²SCAN+SOC single point with density of states (10 atoms, 175 k-points, 1,400-point k-mesh for the density of states): 34 s on 16 vCPUs (Intel Xeon).", "Together these used 23 vCPU-minutes."]}}